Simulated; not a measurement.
{"formula": "BaP3", "space_group": "C2/m", "property": "point defect", "of": {"defect": "O on P's site", "site": ["P", "8j", 0.0839, 0.2669, 0.7095]}, "method": {"name": "HSE06 supercell at one k-point, with the atoms held where r²SCAN+rVV10 left them after a search in PBEsol, and corrected for its size", "program": "VASP 6.6.1, with our DFT code for the band gap and the permittivities, and pydefect 0.10.1 for the correction", "known_error": "Twenty donors' levels were 0.13 eV from measured ones on average, but the eight deeper than 0.1 eV were 0.3 off and the worst 1.2."}, "notes": ["Only the nearest neighbours are listed, so longer bonds may be left out."], "caution": "Some of these results are doubtful; see the notes after them.", "structure": {"cell": {"a": 11.673, "b": 7.664, "c": 4.764, "beta": 112.63}, "sites": [["Ba", "4i", 0.1729, 0, 0.3139], ["P", "4i", 0.4079, 0, 0.0194], ["P", "8j", 0.0839, 0.2669, 0.7095]], "relaxed_in": "r²SCAN+rVV10", "starting_structure": "a calculated one from the Materials Project"}, "values": {"host_band_gap_eV": 1.17, "stable_charges": null, "transition_levels": [{"charges": "+1/-1", "above_valence_band_eV": null, "below_conduction_band_eV": null}]}, "ground_state": {"method": "r²SCAN+rVV10", "program": "our DFT code", "energy_above_hull_meV_per_atom": 0, "magnetic_order": "none"}, "notes_on_the_results": {"notes": ["Charges from +1 to −1 were calculated, in a supercell of 48 atoms whose images lie 9.5 Å apart. There, at one mean-value k-point, away from Γ, VASP relaxed ten defect structures with PBEsol, and then, with r²SCAN+rVV10, the best at each charge that the defect held. A relaxation stops, often at its first step in the second functional, once it is predicted to gain under 4 meV more in the first or 8 meV in the second, and that gain is counted. One that runs out of steps may have up to 50 meV left. The size correction (after Kumagai and Oba) uses a static permittivity of 12.2 to 15.1 by axis. Of two sites it is on the one that is lowest at a charge of +1, by 1.11 eV in PBEsol. Its other charges were started only there, and on another site its levels may differ.", "VASP then ran HSE06 on two of the defect's structures and on the perfect cell, with the atoms held. Those are the states that were stable in r²SCAN or might become so, and the hybrid hasn't tested any other charge. The valence-band top is the perfect cell's highest level, moved by r²SCAN's step from its k-point to the true top, and the gap of 1.2 eV is HSE06's by our DFT code.", "As the Fermi level rises through the gap, the defect's charge seems to go from +1 to −1. (+1/−1) isn't settled: at a charge of 0, not every starting structure settled in the search for a distortion that traps its electron. Whatever that state's energy, the charges +1 and −1 cross 0.80 eV above the valence-band top and 0.37 eV below the conduction-band bottom, so the donor level is at least that deep. The charge of −1 may not be stable at all, since the state at a charge of 0 may lie lower.", "Counting from the valence-band top, the study from r²SCAN+rVV10's energies, in the same gap, has (+1/−1) unsettled at 0.74 eV.", "At a charge of +1, it has 2 P at 1.70 to 1.75 Å, where P had 2 P at 2.19 Å, and lies 0.4 Å off the site. At a charge of −1, it has 1 P at 1.63 Å, where P had 2 P at 2.19 Å, and lies 0.9 Å off the site.", "Not every starting structure settled in the search for a distortion that traps an electron at a charge of +1, so a lower state at a charge of 0 may have been missed.", "The remaining notes are on the crystal's structure and ground state.", "At its size, the gap in r²SCAN+rVV10 is typically 20 to 40% too narrow, by our tests, and can be under half the real one."]}, "run_times": {"this_property": ["Our DFT code, r²SCAN single point, 2 runs (8 atoms): 3 s (45 k-points) and 5 s (192 k-points) on 4 vCPUs (AMD EPYC).", "Our DFT code, r²SCAN single point with band energies (8 atoms, 120 k-points, bands at 188 k-points): 5 s on 16 vCPUs (AMD EPYC).", "Our DFT code, r²SCAN single point with band energies, 4 runs (8 atoms): from 4 s (120 k-points, bands at 17 k-points) to 5 s (96 k-points, bands at 4 k-points) on 4 vCPUs (AMD EPYC), summing to 19 s.", "Our DFT code, HSE06 single point with band energies (8 atoms, 90 k-points, bands at 4 k-points): 1.9 min on 16 vCPUs (Intel Xeon).", "Our DFT code, r²SCAN DFPT Γ-point phonons, permittivity and Born charges with their ground state (8 atoms, 120 k-points, further k-points of its own for the field's response): 40 s on 16 vCPUs (Intel Xeon).", "pydefect, finite-size charge corrections, 11 runs: 2 to 3 s each on 4 vCPUs, summing to 23 s.", "Its runs, timed or not, include those on the perfect crystal, and the semilocal search for the defect's structures."]}}